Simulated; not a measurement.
{"property": "hyperfine couplings of a paramagnetic defect, as ESR and ENDOR would see them", "host": "zinc-blende GaAs", "formula": "GaAs", "defect": "B on a site of Ga next to an interstitial H", "symbol": "B_Ga–H_i", "charge": 0, "spin_S": "1/2", "method": "Every coupling is calculated by DFT, and not measured, in the plane-wave PAW program VASP 6.6.1 (a patched build), with the tensors as in Szász, Hornos, Marsman and Gali (Phys. Rev. B 88, 075202). Each is under its method's name: the screened hybrid HSE06; DD-PBE0, an unscreened hybrid with a share of 1/ε∞ = 0.086 of exact exchange (with ε∞ from r²SCAN in our DFT code); the meta-GGA r²SCAN; or the GGA PBEsol. With less exact exchange a trapped carrier tends to spread further. The cell has 216 sites, on r²SCAN's lattice from our DFT code, with one mean-value k-point, a cutoff of 400 eV and the PAW files As_GW, B, Ga_GW and H. The starting structure and the spin came from an earlier search over sites, shapes and spins, in r²SCAN and HSE06 in our DFT code. HSE06 relaxed it at that spin, aiming at forces under 0.05 eV/Å. Each method was then made self-consistent at that one structure and spin, from HSE06's orbitals. To show the one k-point's error, which is probably smaller in the hybrids, PBEsol was also run on a 2×2×2 Monkhorst–Pack mesh. The contact term includes VASP's perturbative term for the core's polarisation at B, which VASP finds with a GGA's potential in every method. It leaves out the frozen core's polarisation at As and Ga. No quadrupole coupling is given for Ga, as the field gradient there depends too much on the PAW file or on spin–orbit coupling. The calculation is scalar-relativistic, with no spin–orbit coupling, and so has no g shift and no orbital term. It has no vibrations either. Nuclear spins, moments and abundances are from EasySpin's table, after Stone (IAEA INDC(NDS)-0658 and 0650).", "lab_check": "For nuclei other than transition-metal guests' own, the method passed its check against 73 measured couplings of 45 centres: HSE06's median error in a coupling's size was 7%, with 65 within 30%. DD-PBE0's was 7%, r²SCAN's 10% and PBEsol's 19%. HSE06's median error in 16 measured quadrupole couplings' sizes was 8%, and 58 of 71 centres had the point group of their source's model. Signs weren't checked, and many of the measured values were read from abstracts or from others' tables. Another 8 measured centres have no finished calculation.", "known_error": "In tests in HSE06 on a few centres, the largest coupling of the atom with the most spin changed by up to 7% in a cell twice as large (5 centres, in SiC, AlN, Si₃N₄ and HfO₂), by up to 3% with a higher cutoff and finer grids (9 centres), and by under 1% when relaxed further (10). In the first two of those tests, weaker couplings changed by up to 11% and 6%. All of those were at the Γ point. For five more centres in smaller cells of InGaZnO₄, In₂O₃ and ZnO, three of them at a mean-value point, the higher cutoff and finer grids changed none by over 4%. In narrower gaps the spin reaches further, and the errors are larger: for Se⁺ in Si, in PBEsol, 512 sites on a mesh changed the nearest Si's coupling by about 20%, and a weaker one by over a factor of two. Each PAW file was tested on a few small radicals or free ions, against all-electron X2C in PySCF in the same functional, with the coupling's operator by our own code. Each isotope below has VASP's error in a for the worst test with s-like spin, and for the worst with pure p or d spin, whose a comes from polarisation alone, where there was such a test. Those errors are percentages of the all-electron HSE06 value, and a positive one lies on the side away from zero. With p or d spin, much of r²SCAN's and PBEsol's difference from HSE06 in a is this error in the core's treatment, so b and the atoms' spins compare the functionals more fairly. The field gradients weren't tested in that way. Quadrupole couplings of B, Zn, Ga, Ge and In may be somewhat off. Searching 61 defects again, with three times the random moves, found a lower state at 7 of their 183 stable charges (4%).", "definitions": "Couplings are for H = S·A·I, with the state's whole spin S, and include the sign of the isotope's magnetic moment. The isotropic part a is the contact term. The axial part b is half of the dipolar principal value of largest size, so an axial tensor has a + 2b along its axis and a − b across it. At g = 2, 28.0 MHz splits a line by 1 mT. Vzz is the electric field gradient's principal value of largest size, and η is |Vxx − Vyy|/|Vzz|. In the methods other than HSE06, b and Vzz are from the principal values whose axes lie nearest to HSE06's. An atom's spin is the net spin, in electrons, of all the space that is nearer to it than to any other atom, so a vacancy's is shared among its neighbours. The parts by angular momentum are those within its PAW sphere, which misses much of a diffuse orbital and can take in some of a neighbour's. Places are in Å from the defect's middle. They and the axes are in the Cartesian frame of the primitive cell below. A small v is a vacancy.", "structure_in_HSE06": {"in_words": "One B lies 0.37 Å from a 4-fold site of Ga, with 1 H at 1.23 Å and 3 As at 2.12 Å. One H lies between the sites, with 1 B at 1.23 Å and 1 As at 2.02 Å. Those two atoms are 1.23 Å apart.", "atoms_as_element_x_y_z_spin": ["B -0.36 -0.35 -0.36 0.11", "H 0.36 0.35 0.36 0.12", "As 1.52 1.53 1.52 0.53", "As -1.48 -1.47 1.05 0.00", "As 1.05 -1.47 -1.48 0.00", "As -1.48 1.05 -1.48 0.00"]}, "spin_on_all_atoms_by_element": {"HSE06": {"As": 0.68, "B": 0.11, "Ga": 0.09, "H": 0.12}, "DD-PBE0": {"As": 0.66, "B": 0.11, "Ga": 0.11, "H": 0.12}, "r²SCAN": {"As": 0.67, "B": 0.12, "Ga": 0.1, "H": 0.12}, "PBEsol": {"As": 0.64, "B": 0.11, "Ga": 0.14, "H": 0.12}, "PBEsol on the mesh": {"As": 0.64, "B": 0.11, "Ga": 0.14, "H": 0.12}}, "isotopes": {"¹¹B": {"I": "3/2", "γ/2π_MHz/T": 13.663, "Q_barn": 0.04059, "natural_abundance_percent": 80.1, "tests_on_radicals": {"with s-like spin": {"all_electron_a_in_HSE06_MHz": 375, "VASP's_error_percent": {"HSE06": 1, "r²SCAN": 2, "PBEsol": 4}}, "with pure p spin": {"all_electron_a_in_HSE06_MHz": -22.0, "VASP's_error_percent": {"HSE06": 99, "r²SCAN": -81, "PBEsol": 5}}, "VASP's_error_in_b_in_HSE06_percent": 2}}, "¹H": {"I": "1/2", "γ/2π_MHz/T": 42.577, "natural_abundance_percent": 99.9885, "tests_on_radicals": {"with s-like spin": {"all_electron_a_in_HSE06_MHz": 1440, "VASP's_error_percent": {"HSE06": 0, "r²SCAN": 1, "PBEsol": 0}}}}, "⁷⁵As": {"I": "3/2", "γ/2π_MHz/T": 7.315, "Q_barn": 0.314, "natural_abundance_percent": 100.0, "tests_on_radicals": {"with s-like spin": {"all_electron_a_in_HSE06_MHz": 1127, "VASP's_error_percent": {"HSE06": 2, "r²SCAN": -3, "PBEsol": 3}}, "with pure p spin": {"all_electron_a_in_HSE06_MHz": -25.0, "VASP's_error_percent": {"HSE06": 43, "r²SCAN": 218, "PBEsol": -30}}, "VASP's_error_in_b_in_HSE06_percent": 1}}, "⁶⁹Ga": {"I": "3/2", "γ/2π_MHz/T": 10.248, "Q_barn": 0.171, "natural_abundance_percent": 60.108, "tests_on_radicals": {"with s-like spin": {"all_electron_a_in_HSE06_MHz": 1783, "VASP's_error_percent": {"HSE06": 1, "r²SCAN": -4, "PBEsol": 1}}, "with pure p spin": {"all_electron_a_in_HSE06_MHz": -310, "VASP's_error_percent": {"HSE06": 6, "r²SCAN": 39, "PBEsol": 2}}, "VASP's_error_in_b_in_HSE06_percent": 3}}}, "about_the_shells": "No symmetry was imposed on the runs. The approximate point group has those of the crystal's operations that keep the nearby atoms within 0.07 Å (0.2 Å in a flexible network, if its bonds match), and the main spins and their couplings within 15%, in HSE06 or on a mesh if one was run. Spins and tensors are averaged over it, since the supercell and its k-point often have less symmetry than the defect. Where they split like nuclei by more than that, the group found is too low. A shell is the nuclei of one element that lie about as far from the defect's middle and whose principal values match within about 5% of the largest, by symmetry or by chance. Its values are their mean, and its place, neighbours and axis are those of one of them. Only the defect's own atoms, those with the most spin and the most strongly coupled are given, and none that lies nearly as close to the defect's image in the next cell. The values are for one frozen structure, whose spin can be gathered on fewer atoms than ESR finds. A real centre that hops or tunnels between like distortions shows their average, and one on another of the host's sites may differ.", "approximate_point_group": "C3v", "shells": [{"nucleus": "¹¹B", "count": 1, "role": "the defect's own", "place_Å": "-0.36 -0.35 -0.36", "from_the_nearest_atom_with_the_most_spin_Å": 3.25, "neighbours": "1 H at 1.23 Å and 3 As at 2.12 Å", "spin_on_each_atom": {"HSE06": 0.111, "DD-PBE0": 0.108, "r²SCAN": 0.119, "PBEsol": 0.105, "PBEsol on the mesh": 0.107}, "spin_in_its_sphere_in_HSE06": {"s": 0.022, "p": 0.086}, "isotropic_a_MHz": {"HSE06": 98.6, "DD-PBE0": 91.4, "r²SCAN": 112, "PBEsol": 87.4, "PBEsol on the mesh": 84.2}, "core's_part_of_a_in_HSE06_MHz": -12.8, "axial_b_MHz": {"HSE06": 11.5, "DD-PBE0": 11.1, "r²SCAN": 12.4, "PBEsol": 10.5, "PBEsol on the mesh": 10.7}, "principal_values_in_HSE06_MHz": [122, 87.1, 87.1], "axis_of_b_in_HSE06": "0.58 0.58 0.58", "quadrupole_coupling_eQVzz/h_MHz": {"HSE06": -1.35, "DD-PBE0": -1.31, "r²SCAN": -1.36, "PBEsol": -1.26, "PBEsol on the mesh": -1.26}, "η_in_HSE06": 0.0}, {"nucleus": "¹H", "count": 1, "role": "the defect's own", "place_Å": "0.36 0.35 0.36", "from_the_nearest_atom_with_the_most_spin_Å": 2.02, "neighbours": "1 B at 1.23 Å", "spin_on_each_atom": {"HSE06": 0.121, "DD-PBE0": 0.12, "r²SCAN": 0.119, "PBEsol": 0.118, "PBEsol on the mesh": 0.118}, "spin_in_its_sphere_in_HSE06": {"s": 0.011, "p": 0.011}, "isotropic_a_MHz": {"HSE06": 38.6, "DD-PBE0": 47.9, "r²SCAN": 45.1, "PBEsol": 60.9, "PBEsol on the mesh": 63.1}, "axial_b_MHz": {"HSE06": 21.3, "DD-PBE0": 19.8, "r²SCAN": 21.6, "PBEsol": 18.3, "PBEsol on the mesh": 18.3}, "principal_values_in_HSE06_MHz": [81.1, 17.3, 17.3], "axis_of_b_in_HSE06": "0.58 0.58 0.58"}, {"nucleus": "⁷⁵As", "count": 1, "role": "the one with the most spin in HSE06", "place_Å": "1.52 1.53 1.52", "neighbours": "1 H at 2.02 Å and 3 Ga at 2.42 to 2.43 Å", "spin_on_each_atom": {"HSE06": 0.53, "DD-PBE0": 0.49, "r²SCAN": 0.512, "PBEsol": 0.445, "PBEsol on the mesh": 0.446}, "spin_in_its_sphere_in_HSE06": {"s": 0.016, "p": 0.309, "d": -0.001}, "isotropic_a_MHz": {"HSE06": 246, "DD-PBE0": 186, "r²SCAN": 239, "PBEsol": 184, "PBEsol on the mesh": 175}, "axial_b_MHz": {"HSE06": 207, "DD-PBE0": 193, "r²SCAN": 202, "PBEsol": 175, "PBEsol on the mesh": 176}, "principal_values_in_HSE06_MHz": [660, 39.4, 39.4], "axis_of_b_in_HSE06": "0.58 0.58 0.58", "quadrupole_coupling_eQVzz/h_MHz": {"HSE06": 102, "DD-PBE0": 91.7, "r²SCAN": 90.9, "PBEsol": 82.9, "PBEsol on the mesh": 82.0}, "η_in_HSE06": 0.0}, {"nucleus": "⁷⁵As", "count": 3, "place_Å": "4.16 1.30 4.16", "from_the_nearest_atom_with_the_most_spin_Å": 3.74, "neighbours": "4 Ga at 2.44 to 2.46 Å", "spin_on_each_atom": {"HSE06": 0.028, "DD-PBE0": 0.029, "r²SCAN": 0.027, "PBEsol": 0.03, "PBEsol on the mesh": 0.03}, "spin_in_its_sphere_in_HSE06": {"s": 0.002, "p": 0.013, "d": 0.001}, "isotropic_a_MHz": {"HSE06": 50.5, "DD-PBE0": 48.3, "r²SCAN": 53.4, "PBEsol": 49.0, "PBEsol on the mesh": 46.1}, "axial_b_MHz": {"HSE06": 9.23, "DD-PBE0": 9.45, "r²SCAN": 9.32, "PBEsol": 9.37, "PBEsol on the mesh": 9.31}, "principal_values_in_HSE06_MHz": [68.9, 42.1, 40.3], "axis_of_b_in_HSE06": "0.65 0.38 0.65", "quadrupole_coupling_eQVzz/h_MHz": {"HSE06": -4.15, "DD-PBE0": -3.38, "r²SCAN": -4.39, "PBEsol": -2.7, "PBEsol on the mesh": -3.02}, "η_in_HSE06": 0.19}, {"nucleus": "⁶⁹Ga", "count": 3, "place_Å": "2.76 -0.13 2.76", "from_the_nearest_atom_with_the_most_spin_Å": 2.43, "neighbours": "4 As at 2.43 to 2.45 Å", "spin_on_each_atom": {"HSE06": 0.007, "DD-PBE0": 0.01, "r²SCAN": 0.005, "PBEsol": 0.012, "PBEsol on the mesh": 0.012}, "spin_in_its_sphere_in_HSE06": {"s": -0.004, "p": -0.008, "d": 0.01}, "isotropic_a_MHz": {"HSE06": -54.6, "DD-PBE0": -45.8, "r²SCAN": -43.3, "PBEsol": -37.1, "PBEsol on the mesh": -37.4}, "axial_b_MHz": {"HSE06": 0.49, "DD-PBE0": 0.05, "r²SCAN": 0.66, "PBEsol": -0.34, "PBEsol on the mesh": -0.33}, "principal_values_in_HSE06_MHz": [-55.4, -54.9, -53.7], "axis_of_b_in_HSE06": "-0.71 0.00 0.71"}, {"nucleus": "⁶⁹Ga", "count": 3, "place_Å": "5.56 5.57 -0.14", "from_the_nearest_atom_with_the_most_spin_Å": 5.95, "neighbours": "4 As at 2.44 to 2.46 Å", "spin_on_each_atom": {"HSE06": 0.013, "DD-PBE0": 0.014, "r²SCAN": 0.014, "PBEsol": 0.015, "PBEsol on the mesh": 0.014}, "spin_in_its_sphere_in_HSE06": {"s": 0.003, "p": 0.008, "d": 0.001}, "isotropic_a_MHz": {"HSE06": 40.7, "DD-PBE0": 46.0, "r²SCAN": 45.0, "PBEsol": 53.8, "PBEsol on the mesh": 50.7}, "axial_b_MHz": {"HSE06": 3.66, "DD-PBE0": 3.79, "r²SCAN": 3.98, "PBEsol": 3.79, "PBEsol on the mesh": 3.78}, "principal_values_in_HSE06_MHz": [48.0, 37.3, 36.8], "axis_of_b_in_HSE06": "-0.53 -0.53 0.67"}, {"nucleus": "⁶⁹Ga", "count": 3, "place_Å": "-2.98 -2.98 -0.18", "from_the_nearest_atom_with_the_most_spin_Å": 6.59, "neighbours": "4 As at 2.45 Å", "spin_on_each_atom": {"HSE06": 0.005, "DD-PBE0": 0.006, "r²SCAN": 0.006, "PBEsol": 0.007, "PBEsol on the mesh": 0.006}, "spin_in_its_sphere_in_HSE06": {"s": 0.002, "p": 0.002, "d": 0.001}, "isotropic_a_MHz": {"HSE06": 24.8, "DD-PBE0": 27.2, "r²SCAN": 29.4, "PBEsol": 29.7, "PBEsol on the mesh": 24.1}, "axial_b_MHz": {"HSE06": 1.14, "DD-PBE0": 1.21, "r²SCAN": 1.4, "PBEsol": 1.24, "PBEsol on the mesh": 1.25}, "principal_values_in_HSE06_MHz": [27.1, 23.8, 23.5], "axis_of_b_in_HSE06": "0.46 0.46 0.76"}, {"nucleus": "⁶⁹Ga", "count": 3, "place_Å": "-5.80 -5.80 -0.15", "from_the_nearest_atom_with_the_most_spin_Å": 10.49, "neighbours": "4 As at 2.45 to 2.46 Å", "spin_on_each_atom": {"HSE06": 0.002, "DD-PBE0": 0.002, "r²SCAN": 0.002, "PBEsol": 0.002, "PBEsol on the mesh": 0.002}, "spin_in_its_sphere_in_HSE06": {"p": 0.001}, "isotropic_a_MHz": {"PBEsol": 10.1}, "axial_b_MHz": {"HSE06": 0.14, "DD-PBE0": 0.17, "r²SCAN": 0.2, "PBEsol": 0.2, "PBEsol on the mesh": 0.03}, "principal_values_in_HSE06_MHz": [6.19, 5.88, 5.63]}], "agreement_between_methods": {"about": "Each is against HSE06. The overlap is 1 − Σ|s − s′|/Σ(|s| + |s′|) over all atoms, and is 1 where their spins are the same. The counts and the mean are over the shells above that have a principal value of 5 MHz or more in HSE06, and the mean is of the changes' sizes, in the principal value whose axis lies nearest to that of HSE06's largest.", "DD-PBE0": {"overlap_of_the_atoms'_spins": 0.96, "shells_with_the_same_sign_of_a": "8 of 8", "same_strongest_shell": true, "mean_change_in_the_largest_principal_value_percent": 12}, "r²SCAN": {"overlap_of_the_atoms'_spins": 0.97, "shells_with_the_same_sign_of_a": "8 of 8", "same_strongest_shell": true, "mean_change_in_the_largest_principal_value_percent": 13}, "PBEsol": {"overlap_of_the_atoms'_spins": 0.91, "shells_with_the_same_sign_of_a": "8 of 8", "same_strongest_shell": true, "mean_change_in_the_largest_principal_value_percent": 25}}, "host_crystal": {"space_group": "F-43m", "primitive_cell_Å": ["2.8340 -2.8341 0.0000", "-2.8340 0.0000 -2.8340", "2.8340 2.8341 0.0000"], "supercell_matrix": [[3, 6, 3], [3, 0, 3], [3, 0, -3]], "nearest_image_Å": 17}, "run_times": ["a rough start in PBEsol or PBEsol+U, an HSE06 relaxation, and the couplings in HSE06 and then in the three other methods, and in PBEsol on a mesh, in VASP (217 atoms): 4,881 s on 32 vCPUs (Intel Xeon)."]}